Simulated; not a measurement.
{"formula": "PdPtAu14", "space_group": "Amm2", "property": "Bader charges", "method": {"name": "r²SCAN, with Bader's analysis of the density", "program": "our DFT code", "known_error": "In our tests on over 100 crystals, our DFT code's and VASP's mean charges of an element differed by 0.01 e in the median, and by about 0.3 e at most, in perchlorates, where our DFT code's match a calculation with all the electrons."}, "notes": ["A Bader charge is not an oxidation state: in a salt it's usually smaller, and in an alloy it also counts how the atoms share the space.", "Our own script averages the atoms' charges, and gives any maximum of the density on a bond between two like atoms of a non-metal or metalloid to those atoms.", "Electrons between the atoms, as in an electride, count as an atom's unless the density has a maximum there.", "The values leave out spin–orbit coupling."], "values": {"mean_charges_e": {"Pd": 0.09, "Pt": -0.14, "Au": 0.0}, "mean_basin_volumes_Å3": {"Pd": 15.4, "Pt": 17.6, "Au": 17.3}}, "structure": {"cell": {"a": 9.553, "b": 5.888, "c": 9.797}, "sites": [["Pd", "2a", 0, 0, 0], ["Pt", "2a", 0, 0, 0.4999], ["Au", "2b", 0.5, 0, 0.1502], ["Au", "2b", 0.5, 0, 0.6504], ["Au", "4c", 0.2478, 0, 0.3251], ["Au", "4c", 0.2487, 0, 0.8256], ["Au", "4d", 0, 0.2493, 0.7506], ["Au", "4e", 0.5, 0.2498, 0.4005], ["Au", "8f", 0.2452, 0.2501, 0.5741]], "relaxed_in": "r²SCAN", "starting_structure": "a calculated one from the Alexandria database"}, "ground_state": {"method": "r²SCAN", "program": "our DFT code", "energy_above_hull_meV_per_atom": 16, "magnetic_order": "none"}, "run_times": {"this_property": ["Our DFT code, r²SCAN single point with Bader charges (16 atoms, 864 k-points): 96 s on 16 vCPUs (Intel Xeon)."]}}